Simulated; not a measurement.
{"formula": "La4MgGa2", "space_group": "R-3m", "property": "plasma frequency and Fermi velocity", "method": {"name": "r²SCAN", "program": "The DFT code and BoltzTraP2 26.3.1", "known_error": "In our tests on 28 metals, its plasma frequencies missed the measured ones by 13% in the median and were mostly too high, most of all in the magnets Fe and FeSn, at 1.7 and 2.6 times the measured."}, "notes": ["BoltzTraP2 interpolated the bands from 290 irreducible k-points. The sums over the Fermi surface are at 300 K, without spin–orbit coupling. The plasma frequency is Drude's, unscreened. All electrons are taken to have one mean free path λ, which isn't calculated. Correlations that make electrons heavier are left out."], "structure": {"cell": {"a": 5.312, "c": 25.687}, "sites": [["La", "6c", 0, 0, 0.1348], ["La", "6c", 0, 0, 0.3862], ["Mg", "3a", 0, 0, 0], ["Ga", "6c", 0, 0, 0.2578]], "relaxed_in": "r²SCAN", "starting_structure": "a calculated one from the Alexandria database"}, "values": {"plasma_frequency_eV": 2.65, "rms_fermi_velocity_1e5_m_per_s": 2.91, "resistivity_times_mean_free_path_1e-16_ohm_m2": 21.6, "lowest_plasma_frequency_eV": 2.6, "highest_plasma_frequency_eV": 2.67, "resistivity_times_mean_free_path_along_best_axis_1e-16_ohm_m2": 20.9, "resistivity_times_mean_free_path_along_worst_axis_1e-16_ohm_m2": 23.3}, "ground_state": {"method": "r²SCAN", "program": "dft", "energy_above_hull_meV_per_atom": 63, "magnetic_order": "none"}, "notes_on_the_results": {"notes": ["The plasma frequency is 2.67 eV in the ab plane and 2.60 along c, with a root mean square of 2.65. On their own k-mesh, these sums have 0.95 states per eV and atom at the Fermi level.", "The resistivity times λ is 20.9 × 10⁻¹⁶ Ω m² in the ab plane and 23.3 along c, with a harmonic mean of 21.6."]}, "run_times": {"this_property": ["r²SCAN single point with band energies (7 atoms, 256 k-points, bands at 48 k-points): 14 s on 4 vCPUs (AMD EPYC).", "r²SCAN single point with band energies, 4 runs (7 atoms, 256 k-points): from 9 s (bands at 132 k-points) to 15 s (bands at 320 k-points) on 16 vCPUs (AMD EPYC), summing to 47 s.", "BoltzTraP2, band interpolation and Boltzmann transport, 3 runs (7 atoms, 7 bands): from 3 s (48 irreducible k-points) to 4 s (290 irreducible k-points) on 4 vCPUs (AMD EPYC), summing to 10 s.", "Together these used 14 vCPU-minutes."]}}